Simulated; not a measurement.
{"formula": "Rh3Pt4Cu2", "space_group": "C2/m", "property": "electric field gradients and quadrupole couplings", "method": {"name": "r²SCAN", "program": "dft", "known_error": "These runs use's own PAW data, which differ from the ground state's."}, "notes": ["The gradients are for atoms at rest. Vzz is the tensor's principal value of largest size. A coupling is the size of eQVzz/h, for the isotope's tabulated quadrupole moment Q (Stone, IAEA, INDC(NDS)-0833, 2021). A site's number counts its element's sites in the structure's order.", "Spin–orbit coupling is left out, which can move the gradients at and beside Pt. In our tests it moved some heavy elements' by next to nothing, and Bi's in Bi₂Se₃ by over half."], "caution": "Some of these results are doubtful; see the notes after them.", "values": {"sites": {"Rh1": {"Vzz_1e21_V_per_m2": -2.52, "asymmetry": 0.83}, "Rh2": {"Vzz_1e21_V_per_m2": -2.92, "asymmetry": 0.94}, "Pt1": {"Vzz_1e21_V_per_m2": -1.38, "asymmetry": 0.23, "Vzz_axis": "at 50° to its shortest bond (to Rh)"}, "Pt2": {"Vzz_1e21_V_per_m2": 4.37, "asymmetry": 0.07, "Vzz_axis": "at 47° to its shortest bond (to Rh)"}, "Cu": {"Vzz_1e21_V_per_m2": 0.27, "asymmetry": 0.48, "isotope": "63Cu", "quadrupole_coupling_size_MHz": 1.42, "highest_NQR_line_MHz": 0.735}}}, "structure": {"cell": {"a": 8.533, "b": 3.813, "c": 8.155, "beta": 108.08}, "sites": [["Rh", "2a", 0, 0, 0], ["Rh", "4i", 0.3348, 0, 0.4504], ["Pt", "4i", 0.0017, 0, 0.3302], ["Pt", "4i", 0.3343, 0, 0.111], ["Cu", "4i", 0.3305, 0, 0.7767]], "relaxed_in": "r²SCAN", "starting_structure": "a calculated one from the Alexandria database"}, "ground_state": {"method": "r²SCAN", "program": "dft", "energy_above_hull_meV_per_atom": 46, "magnetic_order": "none"}, "notes_on_the_results": {"notes": ["By Löwdin's projections in the DFT code, Pt1's d orbitals hold 8.94 electrons, and dxy + dx²−y² − (dxz + dyz)/2 − dz² is +0.01, with z along the axis of Vzz; Pt2's d orbitals hold 8.95 electrons, and dxy + dx²−y² − (dxz + dyz)/2 − dz² is −0.03, with z along the axis of Vzz. These counts move charge from anions to cations, so they compare only between sites with like neighbours, and to about 0.03 electron. A positive imbalance makes Vzz more positive, but uneven p orbitals, which aren't counted, often outweigh it.", "The gradient at Pt1 and Pt2 is what is left of large parts that cancel.", "At Rh1, Rh2 and Cu, a coarser mesh of k-points may change the gradient by up to a quarter, or by 0.04 × 10²¹ V/m² where it is small.", "We haven't compared a gradient at Pt1 and Pt2 with measurement, so the known error doesn't cover it.", "Where the asymmetry is near 1, Vzz's sign and axis say little."]}, "run_times": {"this_property": ["r²SCAN single point with electric field gradients (9 atoms, 3,456 k-points): 52 s on 16 vCPUs (Intel Xeon).", "r²SCAN single point with electric field gradients on a coarser k-mesh as a check (9 atoms, 1,600 k-points): 3.5 min on 4 vCPUs (Intel Xeon).", "r²SCAN single point (9 atoms, 768 k-points): 28 s on 16 vCPUs (AMD EPYC).", "Together these used 35 vCPU-minutes."]}}